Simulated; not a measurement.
{"formula": "Mg3In", "space_group": "Pm-3m", "property": "optical response and colour of a metal", "method": {"name": "r²SCAN", "program": "dft", "known_error": "In our tests on 21 metals, its reflectance near 633 nm missed the measured one by 4 percentage points in the median, but by 19 to 28 in copper, TiN and AuAl₂, and in an earlier test by 38 in VN."}, "notes": ["The spectrum is that of independent particles, without local fields or spin–orbit coupling. The free electrons' damping isn't calculated, but taken as 0.1 eV. The transitions between bands are smeared by 0.1 eV, and their lifetimes, which would smooth peaks and dips, are left out.", "A reflectance is a flat surface's at normal incidence, and the colour is that of its mirror reflection in daylight. They and ε are means over polarisations. The film is free-standing and has that mean ε, and the sunlight is AM1.5G. The sphere is far smaller than the wavelength, and a value for a range is a mean over photon energy. The dip is the lowest clear local minimum from 390 to 750 nm, and its place is only rough.", "The lowest plasmon is taken as the first energy at which ε₁ rises through zero with an ε₂ under 2, or under 5 if that zero is sharp. The strongest peak of energy loss can lie far higher. Over 8 eV ε₁ often grazes zero, so the plasmon can be many eV wide, and another zero could have counted. Its energy hasn't been tested against measurement."], "values": {"unscreened_plasma_energy_of_free_electrons_eV": 7.81, "lowest_plasmon_eV": 11.53, "interband_onset_eV": null, "reflectance_percent": {"450 nm": 82, "550 nm": 80, "633 nm": 84, "650 nm": 84}, "permittivity_at_633_nm": {"ε1": -28, "ε2": 16}, "dip_in_reflectance": {"wavelength_nm": 530, "reflectance_percent": 79}, "interband_ε2": {"0.5 eV": 52, "0.75 eV": 21, "1 eV": 50, "1.25 eV": 66, "1.5 eV": 31, "2 eV": 14, "3 eV": 6.2, "5 eV": 1.0}, "plasmonic_quality_−ε1/ε2_at_633_nm": 1.8, "colour_CIELAB": {"L*": 92, "a*": 3, "b*": -1, "C*": 3}, "sunlight_absorbed_by_an_opaque_piece_percent": 16, "daylight_through_a_10_nm_film_percent": 19, "absorption_of_a_small_sphere_in_water_um2_per_um3": {"400 to 700 nm": 7.5, "700 to 1350 nm": 1.7}, "mean_interband_ε2_from_800_to_2500_nm": 42}, "structure": {"cell": {"a": 4.464}, "sites": [["Mg", "3c", 0, 0.5, 0.5], ["In", "1a", 0, 0, 0]], "relaxed_in": "r²SCAN", "starting_structure": "a calculated one from the Materials Project"}, "ground_state": {"method": "r²SCAN", "program": "dft", "energy_above_hull_meV_per_atom": 0, "magnetic_order": "none"}, "notes_on_the_results": {"notes": ["With the transitions between bands, the lowest plasmon lies at 11.53 eV, where the mean ε₁ rises through zero and ε₂, with the free electrons' part, is 0.08.", "Up to 8 eV, the mean ε₂ of the transitions between bands has a local peak of 68 at 1.2 eV. It is already over 1 at 0.3 eV, the lowest energy that is looked at, so no onset is given. A clear window, in which it stays under 1 just above the plasmon, is looked for only where the plasmon lies under 5 eV.", "The absorption of a small sphere of it in water has no strong, clear peak between 0.5 and 5 eV, but rises to 159 μm² per μm³ by 5 eV. The sphere's plasmon needs ε₁ near −3.5 and a small ε₂."]}, "run_times": {"this_property": ["r²SCAN single point with independent-particle optics (4 atoms, 686 k-points, 26 empty bands): 1.7 min on 4 vCPUs (Intel Xeon)."]}}